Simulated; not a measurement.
{"fragment": "SiH3CH3", "formula": "SiCH6", "face": "Ru(0001)", "about": "Part of a network of reactions for the thermal atomic layer deposition of Ru on itself. The slab was cut from the crystal at rev-vdW-DF2's lattice (a = 2.711, c = 4.276 Å), and is 6.4 Å thick, with its lowest 50% of atoms held. In rev-vdW-DF2's tests of this slab with Cl, CO and an adatom, a finer k-mesh than the energies' moved an energy of adsorption by up to 0.01 eV (0.5%), a wider cell (where the site was the same) by 0.01 eV (0.6%), and more held layers by 0.07 eV (3.3%), where the percentages are of those energies' mean size.", "method": "Plane-wave PAW DFT. rev-vdW-DF2 made the structures and vibrations, from starts that learned potentials proposed, and r²SCAN+rVV10, optB88-vdW and RPBE are single points on those structures. optB88-vdW is close kin to rev-vdW-DF2, so their agreement shows little, and RPBE has no dispersion, so it binds large fragments too weakly. A star marks what is adsorbed. Each fragment is alone in its cell on a clean face, where a film that grows is crowded and rough. Energies are electronic, with no zero-point energy unless they say so. The slab is Ru64, with its lowest 32 atoms held, in a cell of 1.02 nm² by 22.5 Å, with a dipole correction. Its k-mesh is 2×2 shifted for structures and 3×3 shifted for energies, which are extrapolated from a Gaussian smearing of 0.2 eV. Each energy had a search for lower electronic states. rev-vdW-DF2's also tested for a magnet, and the other methods have spin only where it found one. Free molecules and solids were relaxed in rev-vdW-DF2 too, in cells and meshes of their own, and each method has one cutoff for them and the slab. Atoms count as bonded within 1.22 times the sum of their covalent radii plus 0.1 Å, and hollows of different stacking aren't told apart. Wavenumbers are with the slab held still, so by the reduced mass the stretch of a bond to one of its atoms is too low, by up to about half where that atom is much the lighter.", "search": "The learned potential PET-MAD relaxed 40 starts, which were made by bringing the free molecule down onto the face, and as that could put its centre on the slab, 24 more that were docked. It then tried 16 changes to the lowest. Another learned potential relaxed 96 more starts. DFT relaxed 4 of the proposed structures.", "known_errors": ["Against 9 binding energies of H, O and small molecules on Ru, Rh and Ir, derived from measurements, the mean absolute error was 0.33 eV (29% of the mean size) in rev-vdW-DF2, 0.49 (43%) in r²SCAN+rVV10, 0.33 (29%) in optB88-vdW and 0.29 (25%) in RPBE. In rev-vdW-DF2, all of them were too strong. RPBE's error is mostly that of NH₃ and two alkanes, which it binds too weakly or not at all. In rev-vdW-DF2, 7 differences between them of over 0.2 eV (0.61 on average) were 25% off, and 100% had the right sign. So rev-vdW-DF2 missed our pass mark (0.2 eV and 25%, with differences under 50% off and 85% right in sign). Trends between faces are barely tested. No measured case had a halogen, a precursor or a large ligand, or was on Mo or a compound.", "A random 75 early fragments were searched again, about three times as hard and from another seed. In rev-vdW-DF2 that found a state over 0.1 eV lower (3% of a mean formation energy) in 6 of them, by at most 0.8 eV. The larger ones among them had had about 50 to 65 starts on PET-MAD, where later ones have 112."], "first_starts_that_became_something_else_on_PET-MAD": {"SiH2CH3* + H*": 16, "SiHCH3* + 2 H*": 15, "SiCH3* + 3 H*": 7}, "outcome": "No minimum was found in which it stays whole. In rev-vdW-DF2 the lowest of its starts relaxed to SiCH3* + 3 H*.", "doubts": ["Some of these results are doubtful; see the notes after them."], "notes_on_the_results": {"doubts": ["It has a pose in rev-vdW-DF2 that counts as broken, though its Si–H distance is only 1.94 Å, so whether it stays whole depends on where a bond is taken to end."]}, "run_times": ["a search for a fragment's poses with the learned potential PET-MAD (72 atoms): 305 s on 16 vCPUs (AMD EPYC).", "relaxations with a learned potential, and not DFT (72 atoms): 21 s on one shared H100.", "rev-vdW-DF2 relaxation of a slab, 5 runs (64 to 72 atoms): 29 to 206 s each on 16 vCPUs (AMD EPYC, Intel Xeon).", "rev-vdW-DF2 single point on a slab, with a search for lower electronic states, 2 runs (64 atoms): 16 to 310 s each on 16 vCPUs (AMD EPYC).", "r²SCAN+rVV10 single point on a slab, with a search for lower electronic states (64 atoms): 130 s on 16 vCPUs (AMD EPYC).", "optB88-vdW single point on a slab, with a search for lower electronic states (64 atoms): 32 s on 16 vCPUs (AMD EPYC).", "RPBE single point on a slab, with a search for lower electronic states (64 atoms): 24 s on 16 vCPUs (AMD EPYC)."]}